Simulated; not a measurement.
{"formula": "LaRhGa4Ge2", "space_group": "P4/mmm", "property": "relaxed structure and formation energy", "method": {"name": "r²SCAN", "program": "dft", "known_error": "On alloys and other crystals with few anions or none in our tests, it missed measured formation enthalpies by 0.05 eV per atom and volumes by 1.5% on average. Its competing phases and elements may have used one too. Put on one zero, their energies agreed within 0.13 meV per atom in nine of ten, but about one magnetic run in fifty ended in another state."}, "notes": ["A learned potential took the relaxation's first steps, and DFT finished it. No distortion of lower symmetry was looked for, except any that an order of spins or orbitals brings, so the crystal may be unstable against one.", "The hull is built from a list of measured and predicted phases of these elements, in the same method. Most of those were relaxed by a learned potential and then loosely by DFT, which in a few left the potential's cell as it was.", "In our tests the cohesive energies of 22 transition metals missed by 0.4 eV per atom on average, and a compound carries its elements' errors in proportion.", "The states at the Fermi level are averaged over about 0.1 eV.", "The formation energy is relative to double hcp La, fcc Rh, α-Ga and diamond Ge.", "Our list of phases has no other structure of this formula, so none was compared."], "structure": {"cell": {"a": 4.394, "c": 7.87}, "sites": [["La", "1a", 0, 0, 0], ["Rh", "1b", 0, 0, 0.5], ["Ga", "4i", 0, 0.5, 0.335], ["Ge", "2h", 0.5, 0.5, 0.1524]], "relaxed_in": "r²SCAN", "before_relaxation": {"source": "a calculated one, made by putting other elements into a structure from the Materials Project or the Crystallography Open Database and relaxing it with the learned potential PET-OMat", "space_group": "P4/mmm", "cell": {"a": 4.388, "c": 8.152}, "sites": [["La", "1a", 0, 0, 0], ["Rh", "1b", 0, 0, 0.5], ["Ga", "4i", 0, 0.5, 0.3352], ["Ge", "2h", 0.5, 0.5, 0.1487]]}}, "values": {"formation_energy_eV_per_atom": -0.546, "energy_above_hull_meV_per_atom": 23, "cohesive_energy_eV_per_atom": 4.11, "band_gap_eV": 0.0, "states_at_fermi_level_per_eV_per_atom": 0.29, "unenhanced_sommerfeld_coefficient_mJ_per_K2_per_mol_of_atoms": 0.68, "density_g_per_cm3": 7.28, "volume_Å3_per_atom": 19.0, "magnetic_order": "none", "dimensions_of_bonding": 3, "is_polar": false, "nearest_neighbours_Å": {"Ge–Ge": 2.4, "Rh–Ga": 2.55, "La–Ge": 3.33}, "neighbours": {"La": "8 Ge at 3.33 Å and 8 Ga at 3.43 Å", "Rh": "8 Ga at 2.55 Å [cube]", "Ga": "2 Rh at 2.55 Å, 5 Ga (1 at 2.60 and 4 at 3.11 Å), 2 Ge at 2.63 Å and 2 La at 3.43 Å", "Ge": "1 Ge at 2.40 Å, 4 Ga at 2.63 Å and 4 La at 3.33 Å"}, "shortest_distances_of_other_pairs_Å": {"La–Rh": 3.93}, "lowest_mixture_of_other_formulas": [{"formula": "LaRhGa6", "space_group": "P4/mmm", "share_of_atoms": 0.667, "formation_energy_eV_per_atom": -0.604, "structure_is_from": "OQMD"}, {"formula": "LaRhGe3", "space_group": "I4mm", "share_of_atoms": 0.208, "formation_energy_eV_per_atom": -0.799, "structure_is_from": "the Materials Project"}, {"formula": "Ge", "share_of_atoms": 0.125}], "energy_above_that_mixture_meV_per_atom": 23}, "notes_on_the_results": {"notes": ["No moments survive from a start with parallel spins.", "Its electrons could fill whole bands, but these overlap the next by at least 0.77 eV."]}, "run_times": {"relaxation_and_ground_state": ["The learned potential PET-MAD, first guess at the structure, which DFT may not use (8 atoms): 10 s on 4 vCPUs (Intel Xeon).", "r²SCAN single point, 4 runs (8 atoms): from 8 s (192 k-points, light settings) to 17 s (576 k-points) on 4 vCPUs (AMD EPYC), summing to 51 s.", "r²SCAN relaxation (8 atoms, 294 k-points, 5 steps): 19 s on 4 vCPUs (AMD EPYC).", "r²SCAN relaxation (8 atoms, 576 k-points, 5 steps): 13 s on 16 vCPUs (AMD EPYC).", "r²SCAN single point with band energies (8 atoms, 294 k-points, bands at 160 k-points): 17 s on 4 vCPUs (AMD EPYC).", "Together these used 9.9 vCPU-minutes."]}}